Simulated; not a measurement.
{"formula": "K2PbI4", "space_group": "Cmmm", "property": "Bader charges", "method": {"name": "r²SCAN+rVV10, with Bader's analysis of the density", "program": "our DFT code", "known_error": "In our tests on over 100 crystals, our DFT code's and VASP's mean charges of an element differed by 0.01 e in the median, and by about 0.3 e at most, in perchlorates, where our DFT code's match a calculation with all the electrons."}, "notes": ["Sites are numbered by element in the order of the structure's list, and are given only where an element's atoms differ by 0.05 e or more.", "A Bader charge is not an oxidation state: in a salt it's usually smaller, and in an alloy it also counts how the atoms share the space.", "Our own script averages the atoms' charges, and gives any maximum of the density on a bond between two like atoms of a non-metal or metalloid to those atoms.", "The values leave out spin–orbit coupling.", "The remaining notes are on the crystal's structure and ground state.", "Without spin–orbit coupling, the gap in r²SCAN+rVV10 of a halide of Tl or Pb is typically about 10% too narrow.", "With spin–orbit coupling a gap in r²SCAN+rVV10 is usually too narrow, so it needn't be nearer the real one than the gap without."], "structure": {"cell": {"a": 10.011, "b": 13.848, "c": 4.739}, "sites": [["K", "4e", 0.25, 0.25, 0], ["Pb", "2c", 0.5, 0, 0.5], ["I", "4g", 0.2752, 0, 0], ["I", "4j", 0, 0.2656, 0.5]], "relaxed_in": "r²SCAN+rVV10", "starting_structure": "a calculated one from the Alexandria database"}, "values": {"mean_charges_e": {"K": 0.83, "Pb": 1.02, "I": -0.67}, "charges_of_unlike_sites_e": {"I1": -0.62, "I2": -0.71}, "mean_basin_volumes_Å3": {"K": 22.6, "Pb": 27.4, "I": 56.9}}, "ground_state": {"method": "r²SCAN+rVV10", "program": "our DFT code", "energy_above_hull_meV_per_atom": 18, "magnetic_order": "none"}, "notes_on_the_results": {"notes": ["The basins leave out 9% of the cell, where the density is under 0.001 electrons per bohr³.", "The remaining notes are on the crystal's structure and ground state.", "Another structure of this formula, one built by analogy with a form of Rb₂PbI₄, in space group Pbam, lies 16 meV per atom below the crystal."]}, "run_times": {"this_property": ["Our DFT code, r²SCAN+rVV10 single point with Bader charges (7 atoms, 120 k-points): 35 s on 4 vCPUs (Intel Xeon)."]}}